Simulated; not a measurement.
{"formula": "HfZr3Ir2", "space_group": "Pmc2_1", "property": "electric field gradients and quadrupole couplings", "method": {"name": "r²SCAN", "program": "dft", "known_error": "These runs use's own PAW data, which differ from the ground state's."}, "notes": ["The gradients are for atoms at rest. Vzz is the tensor's principal value of largest size. A coupling is the size of eQVzz/h, for the isotope's tabulated quadrupole moment Q (Stone, IAEA, INDC(NDS)-0833, 2021). A site's number counts its element's sites in the structure's order.", "Spin–orbit coupling is left out, which can move the gradients at and beside Hf and Ir. In our tests it moved some heavy elements' by next to nothing, and Bi's in Bi₂Se₃ by over half."], "caution": "Some of these results are doubtful; see the notes after them.", "structure": {"cell": {"a": 4.503, "b": 8.203, "c": 6.622}, "sites": [["Hf", "2a", 0, 0.0762, 0], ["Zr", "2a", 0, 0.3347, 0.3562], ["Zr", "2b", 0.5, 0.164, 0.6575], ["Zr", "2b", 0.5, 0.4218, 0.0141], ["Ir", "2a", 0, 0.3347, 0.7632], ["Ir", "2b", 0.5, 0.1614, 0.2503]], "relaxed_in": "r²SCAN", "starting_structure": "a calculated one from the Alexandria database"}, "values": {"sites": {"Hf": {"Vzz_1e21_V_per_m2": -10.9, "asymmetry": 0.41, "isotope": "177Hf", "quadrupole_coupling_size_MHz": 885, "highest_NQR_line_MHz": 186}, "Zr1": {"Vzz_1e21_V_per_m2": -5.2, "asymmetry": 0.54, "isotope": "91Zr", "quadrupole_coupling_size_MHz": 22.1, "highest_NQR_line_MHz": 6.32}, "Zr2": {"Vzz_1e21_V_per_m2": 4.83, "asymmetry": 0.81, "isotope": "91Zr", "quadrupole_coupling_size_MHz": 20.5, "highest_NQR_line_MHz": 5.61}, "Zr3": {"Vzz_1e21_V_per_m2": -3.58, "asymmetry": 0.51, "isotope": "91Zr", "quadrupole_coupling_size_MHz": 15.2, "highest_NQR_line_MHz": 4.36}, "Ir1": {"Vzz_1e21_V_per_m2": 15.1, "asymmetry": 0.14, "Vzz_axis": "towards a neighbouring Zr", "isotope": "191Ir", "quadrupole_coupling_size_MHz": 298, "highest_NQR_line_MHz": 150}, "Ir2": {"Vzz_1e21_V_per_m2": 17.1, "asymmetry": 0.47, "Vzz_axis": "at 40° to its shortest bond (to Zr)", "isotope": "191Ir", "quadrupole_coupling_size_MHz": 337, "highest_NQR_line_MHz": 175}}}, "ground_state": {"method": "r²SCAN", "program": "dft", "energy_above_hull_meV_per_atom": 24, "magnetic_order": "none"}, "notes_on_the_results": {"notes": ["By Löwdin's projections in the DFT code, Ir1's d orbitals hold 7.94 electrons, and dxy + dx²−y² − (dxz + dyz)/2 − dz² is −0.01, with z along the axis of Vzz; Ir2's d orbitals hold 7.93 electrons, and dxy + dx²−y² − (dxz + dyz)/2 − dz² is −0.01, with z along the axis of Vzz. These counts move charge from anions to cations, so they compare only between sites with like neighbours, and to about 0.03 electron. A positive imbalance makes Vzz more positive, but uneven p orbitals, which aren't counted, often outweigh it.", "The gradient at Ir1 and Ir2 is less sure than the known error says.", "At Hf, Zr1, Zr2 and Zr3, a coarser mesh of k-points may change the gradient by up to a quarter, or by 0.04 × 10²¹ V/m² where it is small.", "Where the asymmetry is near 1, Vzz's sign and axis say little."]}, "run_times": {"this_property": ["r²SCAN single point with electric field gradients (12 atoms, 792 k-points): 5.5 min on 4 vCPUs (Intel Xeon).", "r²SCAN single point with electric field gradients on a coarser k-mesh as a check (12 atoms, 360 k-points): 94 s on 4 vCPUs (Intel Xeon).", "r²SCAN single point (12 atoms, 360 k-points): 28 s on 16 vCPUs (AMD EPYC).", "Together these used 36 vCPU-minutes."]}}